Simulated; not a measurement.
{"formula": "CaBiRuO6", "space_group": "P-31c", "property": "phonon spectrum", "method": {"name": "harmonic phonons by finite displacements in r²SCAN", "program": "The DFT code for the forces and phonopy 4.13 for the interpolation, with our own scripts for the force constants and sums", "known_error": "In our tests of r²SCAN on magnetic insulators, mostly with a U, the highest optical frequency at Γ, without any longitudinal shift, was typically 1% from the measured one and at worst 35% (17 crystals), and the entropy, which lacks the spins' part, up to 22% too low (4)."}, "notes": ["The force constants are from frozen waves at 6 distinct wavevectors, on a superlattice that is at least 10 Å across.", "Its magnetic state has less symmetry than its space group, as has any distortion that comes with it, which can split modes, and where it makes two kinds of one named point, the softer is listed.", "The LO–TO splitting is from Born charges and ε∞ found by perturbation theory with PBEsol+U, on the crystal as relaxed in PBEsol+U, with a U of 3.5 eV on Ru, so the longitudinal modes and the highest frequency are less sure than the rest.", "The sums over the modes are given whether or not the crystal survives to each temperature, and leave out anharmonicity, thermal expansion and the spins' part.", "An instability between the calculated wavevectors could be missed, as could a weak one to a uniform strain.", "The Debye temperature is that of a Debye spectrum with the same mean frequency, and can lie far from the usual one, which rests on the sound waves.", "The dispersion's lines are in the reciprocal axes of the conventional cell, and run from Γ up to the wave that doubles the primitive cell. A point with * is interpolated, which is least sure for the lowest branches, and can make a real mode imaginary. At ζ = 0 the longitudinal modes have their shift for that direction. The moments make some equivalent directions unlike. Each line is only one of those, and its indices don't say which.", "The vibrations are calculated without spin–orbit coupling, which can shift them with such heavy atoms.", "The remaining notes are on the crystal's structure and ground state.", "The magnetic orders were compared without spin–orbit coupling, which is strong on Ru, and can change which is lowest.", "r²SCAN can choose the wrong magnetic order, or give one to a crystal that really has none."], "caution": "The crystal's structure or ground state is in some doubt; see the notes after the results.", "structure": {"cell": {"a": 5.375, "c": 9.853}, "sites": [["Ca", "2b", 0, 0, 0], ["Bi", "2c", "1/3", "2/3", 0.25], ["Ru", "2d", "2/3", "1/3", 0.25], ["O", "12i", 0.0256, 0.3763, 0.6392]], "relaxed_in": "r²SCAN", "starting_structure": "a calculated one from the Alexandria database"}, "values": {"has_imaginary_modes": false, "highest_frequency_cm-1": 657, "optical_frequencies_at_gamma_cm-1": [65, 65, 74, 96, 106, 167, 167, 173, 183, 184, 194, 195, 208, 209, 241, 245, 246, 249, 250, 264, 267, 297, 314, 320, 321, 323, 331, 429, 437, 438, 442, 442, 451, 455, 455, 460, 466, 508, 513, 525, 530, 530, 536, 551, 581, 584, 585, 588, 653, 654, 656], "frequencies_at_zone_boundary_cm-1": {"A": [44, 44, 44, 44, 59, 59, 97, 97, 180, 180, 181, 181, 196, 196, 197, 197, 227, 227, 244, 244, 247, 247, 273, 273, 312, 312, 319, 319, 326, 326, 433, 433, 440, 440, 447, 447, 457, 457, 460, 460, 511, 511, 528, 528, 533, 533, 583, 583, 586, 586, 653, 653, 656, 656], "M": [45, 63, 65, 79, 93, 104, 125, 147, 160, 163, 166, 174, 178, 183, 202, 202, 205, 218, 228, 236, 241, 246, 261, 269, 275, 294, 312, 317, 347, 364, 424, 428, 445, 445, 447, 451, 464, 465, 489, 502, 535, 535, 538, 539, 539, 558, 559, 568, 579, 585, 616, 616, 638, 640], "L": [61, 61, 67, 67, 97, 97, 134, 134, 164, 164, 171, 171, 187, 187, 188, 188, 211, 211, 237, 237, 251, 251, 257, 257, 285, 285, 315, 315, 355, 355, 426, 426, 446, 446, 449, 449, 465, 465, 493, 493, 534, 534, 539, 539, 554, 554, 561, 561, 581, 581, 617, 617, 639, 639]}, "dispersion_cm-1": {"(ζ, 0, 0)": {"ζ = 0": [0, 0, 0, 65, 65, 74, 96, 106, 167, 170, 173, 183, 184, 195, 199, 208, 209, 244, 245, 249, 250, 264, 267, 271, 297, 318, 320, 323, 326, 331, 436, 437, 441, 442, 451, 454, 455, 461, 466, 507, 508, 515, 526, 530, 536, 551, 564, 583, 585, 588, 596, 653, 654, 656], "ζ = 1/4*": [45, 51, 58, 66, 97, 99, 105, 107, 167, 169, 171, 174, 176, 184, 201, 205, 211, 222, 240, 242, 253, 259, 261, 266, 282, 303, 317, 327, 338, 352, 428, 434, 448, 451, 453, 455, 460, 465, 481, 501, 518, 530, 531, 537, 541, 547, 562, 580, 583, 588, 604, 634, 641, 648], "ζ = 1/2": [45, 63, 66, 79, 93, 104, 126, 148, 161, 163, 167, 173, 178, 181, 201, 202, 207, 217, 230, 237, 242, 246, 261, 269, 271, 291, 318, 321, 345, 361, 428, 432, 447, 448, 450, 454, 466, 467, 495, 502, 532, 533, 537, 538, 548, 556, 559, 571, 578, 588, 612, 617, 636, 640]}, "(ζ, ζ, 0)": {"ζ = 0": [0, 0, 0, 65, 65, 74, 96, 106, 167, 170, 173, 183, 185, 194, 200, 208, 209, 242, 245, 249, 250, 264, 267, 271, 297, 315, 320, 323, 328, 331, 432, 437, 441, 442, 451, 453, 455, 461, 466, 506, 508, 517, 529, 530, 536, 551, 564, 582, 585, 588, 598, 653, 654, 656], "ζ = 1/3*": [64, 66, 79, 85, 97, 98, 123, 128, 158, 159, 176, 183, 184, 188, 190, 198, 199, 200, 234, 236, 252, 254, 261, 262, 281, 281, 314, 315, 350, 363, 432, 434, 446, 447, 448, 451, 456, 458, 502, 506, 531, 534, 538, 543, 544, 559, 564, 564, 581, 582, 614, 617, 636, 637], "ζ = 1/2": [45, 63, 66, 79, 93, 104, 126, 148, 161, 163, 167, 173, 178, 181, 201, 202, 207, 217, 230, 237, 242, 246, 261, 269, 271, 291, 318, 321, 345, 361, 428, 432, 447, 448, 450, 454, 466, 467, 495, 502, 532, 533, 537, 538, 548, 556, 559, 571, 578, 588, 612, 617, 636, 640]}, "(0, 0, ζ)": {"ζ = 0": [0, 0, 0, 65, 65, 74, 97, 106, 167, 167, 183, 184, 194, 195, 207, 208, 209, 241, 245, 245, 249, 250, 267, 282, 297, 314, 320, 321, 323, 331, 429, 437, 438, 441, 442, 451, 455, 455, 461, 466, 508, 513, 525, 530, 530, 536, 581, 584, 585, 588, 643, 653, 654, 656], "ζ = 1/4*": [23, 23, 33, 59, 59, 71, 96, 102, 172, 172, 183, 185, 193, 194, 204, 205, 213, 242, 243, 245, 246, 248, 268, 279, 302, 315, 318, 322, 323, 329, 431, 436, 439, 441, 443, 450, 455, 456, 459, 464, 509, 512, 526, 529, 531, 535, 582, 584, 584, 587, 647, 653, 655, 657], "ζ = 1/2": [44, 44, 44, 44, 59, 59, 97, 97, 180, 180, 181, 181, 196, 196, 197, 197, 227, 227, 244, 244, 247, 247, 273, 273, 312, 312, 319, 319, 326, 326, 433, 433, 440, 440, 447, 447, 457, 457, 460, 460, 511, 511, 528, 528, 533, 533, 583, 583, 586, 586, 653, 653, 656, 656]}}, "density_of_states": {"bin_width_cm-1": 40, "percent_of_modes": [0, 7, 5, 3, 12, 8, 10, 5, 5, 0, 4, 12, 4, 11, 7, 5, 2]}, "mean_frequency_cm-1": 344, "mean_frequency_by_element_cm-1": {"Ca": 194, "Bi": 140, "Ru": 258, "O": 417}, "debye_temperature_of_the_mean_frequency_K": 660, "widest_gap_cm-1": 58, "branch_groups": [{"branches": 30, "range_cm-1": [0, 365], "kinetic_energy_percent": {"O": 45, "Ca": 20, "Bi": 19, "Ru": 16}}, {"branches": 24, "range_cm-1": [423, 657], "kinetic_energy_percent": {"O": 93}}], "zero_point_energy_meV_per_atom": 64.0, "vibrational_free_energy_meV_per_atom": {"50 K": 64, "100 K": 62, "200 K": 52, "298 K": 35, "600 K": -54, "1000 K": -228}, "vibrational_entropy_J_per_K_mol_atoms": {"50 K": 1.7, "100 K": 5.3, "200 K": 13.3, "298 K": 20.3, "600 K": 35.4, "1000 K": 47.6}, "isochoric_heat_capacity_J_per_K_mol_atoms": {"50 K": 3.1, "100 K": 7.9, "200 K": 15.4, "298 K": 19.4, "600 K": 23.3, "1000 K": 24.3}, "isochoric_specific_heat_at_298_K_J_per_g_K": 0.391, "mean_on_site_force_constant_N_per_m": {"Ca": 96, "Bi": 403, "Ru": 555, "O": 187}, "rms_displacement_along_one_axis_at_298_K_Å": {"Ca": 0.087, "Bi": 0.076, "Ru": 0.071, "O": 0.091}, "rms_displacement_along_one_axis_at_0_K_Å": {"Ca": 0.049, "Bi": 0.03, "Ru": 0.033, "O": 0.057}, "rms_displacement_by_axis_at_298_K_Å": {"Ca": {"c": 0.08, "perpendicular to c": 0.09}, "Bi": {"c": 0.092, "perpendicular to c": 0.067}, "Ru": {"c": 0.083, "perpendicular to c": 0.064}, "O": {"c": 0.096, "perpendicular to c": 0.089}}}, "ground_state": {"method": "r²SCAN", "program": "dft", "energy_above_hull_meV_per_atom": 30, "magnetic_order": "antiferromagnetic"}, "notes_on_the_results": {"notes": ["The optical frequencies at Γ are without the shift of the longitudinal modes, which takes none above the highest.", "The zone's boundary is listed only where a wave doubles the cell. The softest mode there has 51% of its kinetic energy on Bi, 23% on Ru and 21% on O, and moves the atoms mostly perpendicular to c.", "The forces are those of its calculated antiferromagnetic order at 0 K.", "The remaining notes are on the crystal's structure and ground state.", "A non-collinear magnetic order, of which none was calculated, is likely to be lower.", "Without a U, the gap in r²SCAN of a compound with moments on an open d shell can be several times too narrow."]}, "run_times": {"this_property": ["r²SCAN single point, 134 runs (spin-polarised): from 59 s (36 atoms, 128 k-points) to 3.4 min (72 atoms, 4×4×4 k-mesh) on 16 vCPUs, summing to 4.7 h.", "PBEsol+U single point, 3 runs (36 atoms, spin-polarised): from 11 s (24 k-points) to 26 s (90 k-points) on 16 vCPUs (AMD EPYC), summing to 61 s.", "PBEsol+U relaxation (36 atoms, 54 k-points, spin-polarised, 5 steps): 42 s on 16 vCPUs (Intel Xeon).", "PBEsol+U single point with band energies, 2 runs (36 atoms, 90 k-points, spin-polarised): 37 s (bands at 25 k-points) and 84 s (bands at 95 k-points) on 16 vCPUs (AMD EPYC).", "PBEsol+U DFPT permittivity and Born charges with their ground state (36 atoms, 54 k-points, further k-points of its own for the field's response, spin-polarised): 3.5 min on 16 vCPUs (AMD EPYC).", "phonopy, phonon spectrum and thermal properties from given force constants (18 atoms): 6 s on 4 vCPUs (AMD EPYC).", "phonopy, phonon density of states from given force constants (18 atoms): 3 s on 4 vCPUs (AMD EPYC).", "phonopy, phonon dispersion from given force constants (18 atoms): 3 s on 4 vCPUs (AMD EPYC).", "Together these used 77 vCPU-hours."]}}